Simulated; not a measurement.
{"formula": "Ti2CBi", "space_group": "R-3m", "property": "orbital make-up of the electronic states", "method": {"name": "r²SCAN, with Löwdin's projections of the states", "program": "our DFT code", "known_error": "In our tests on 61 crystals, our DFT code and VASP agreed within 0.05 eV on a centre and 1 point on a share nine times in ten, but another choice of orbitals often changes a share by 10 to 60% of itself, and typically moves a centre by 0.1 eV, or by 0.3 for an early metal's d and 0.7 for a metal's p."}, "notes": ["Our DFT code projects the states on free atoms' orbitals, made orthogonal by Löwdin's method, and our own script averages over energy, so counts and shares are approximate.", "A shell's centre is the mean energy of the middle 80% of its filled states, over all its element's atoms, and its marks are the means around their 10% and 90% points. Its count includes its share of the bonds, so a formally empty shell has one too.", "Energies are from the Fermi level, and states are counted down to −17 eV. A shell may have gaps between its marks, so its centre is a mean and needn't be a level. Weight in a distant band can pull a mark far out, and the centre too.", "Densities of states are of both spins, and are converged to about 5%, except beside narrow peaks and in dips. Those at the Fermi level are averaged over about 0.1 eV, so beside a steep edge they take in its tail.", "The rest of the states lies in shells that aren't named, such as most elements' outer s, or in no orbital, as between the atoms. Most metals' empty p shells aren't projected on, so their neighbours' counts and shares take in part of that weight.", "These states are calculated without spin–orbit coupling, which would split Bi 6p."], "caution": "The crystal's structure or ground state is in some doubt; see the notes after the results.", "structure": {"cell": {"a": 3.288, "c": 20.658}, "sites": [["Ti", "6c", 0, 0, 0.2838], ["C", "3a", 0, 0, 0], ["Bi", "3b", 0, 0, 0.5]], "relaxed_in": "r²SCAN", "starting_structure": "a calculated one from the Alexandria database"}, "values": {"filled_shells": {"Ti 3d": {"electrons_per_atom": 2.8, "centre_eV": -2.43, "lower_mark_eV": null, "upper_mark_eV": -0.3}, "C 2p": {"electrons_per_atom": 3.4, "centre_eV": -3.65, "lower_mark_eV": -5.0, "upper_mark_eV": -2.7}, "Bi 6s": {"electrons_per_atom": 1.8, "centre_eV": -11.67, "lower_mark_eV": -13.8, "upper_mark_eV": -6.8}, "Bi 6p": {"electrons_per_atom": 3.5, "centre_eV": -3.73, "lower_mark_eV": null, "upper_mark_eV": -1.3}}, "states_at_the_fermi_level_per_eV_per_atom": 0.69, "mean_states_per_eV_per_atom_in_ranges_from_the_fermi_level": {"−1.5 to 0 eV": 0.46, "−0.3 to 0 eV": 0.61, "0 to 0.3 eV": 0.83, "0 to 1.5 eV": 0.8}, "shares_at_the_fermi_level_percent": {"Ti 3d": 78, "Bi 6p": 14, "C 2p": 2, "Bi 6s": 1, "the rest": 6}, "states_at_the_fermi_level_per_eV_per_atom_of_its_element": {"Ti 3d": 1.08, "C 2p": 0.044, "Bi 6s": 0.025, "Bi 6p": 0.37}}, "ground_state": {"method": "r²SCAN", "program": "our DFT code", "energy_above_hull_meV_per_atom": 81, "magnetic_order": "ferromagnetic", "kind_of_order_is_decided_in_this_method": false}, "notes_on_the_results": {"notes": ["Part of Ti 3d lies far down, among the s bands, which pull its lower mark down to −6.6 eV, so that isn't given as a value.", "Part of Bi 6p lies far down, among the s bands, which pull its lower mark down to −7.4 eV, so that isn't given as a value.", "Within 1.5 eV of the Fermi level the density of states, per eV and atom and averaged over about 0.1 eV, is highest (0.98) at the upper end of that range. Within 1.5 eV of the Fermi level it is lowest (0.29) at −0.95 eV.", "The remaining notes are on the crystal's structure and ground state.", "The crystal lies 81 meV per atom above another structure of this formula, one built by analogy with a form of Ti₂AuC, in space group P2_1/m.", "The magnetic order is undecided, since the lowest states are too close to rank with confidence. DFT often gives a metal weak moments that the real one lacks, so this one's may not be real."]}, "run_times": {"this_property": ["Our DFT code, r²SCAN single point with density of states (4 atoms, 13×13×13 k-mesh, 23×23×23 k-mesh for the density of states, spin-polarised): 46 s on 16 vCPUs (Intel Xeon)."]}}